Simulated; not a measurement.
{"formula": "BaMn(PO4)2", "space_group": "P-3", "property": "magnetocrystalline anisotropy and orbital moments", "method": {"name": "r²SCAN with spin–orbit coupling, in the projected form, by second variation", "program": "dft", "known_error": "On insulators with first-row d³ or high-spin d⁵ ions in our tests, it missed the measured anisotropy by up to 0.35 meV per magnetic atom. On eight of those in the DFT code, second variation missed by up to 0.13 meV, which was half of that crystal's measured value, and gave the wrong sign for one with a tiny anisotropy. r²SCAN has no unique form for spins that can tilt. On 60 random magnets with small cells, in the DFT code but with older PAW data and coarser k-meshes, the spin–orbit part in its multicollinear form, which we trust less, differed from the projected form's by a median of 21%, and had the other sign for 6. In the projected form, second variation came within 10% of self-consistent runs for 56 of the 58 of those that had both."}, "notes": ["These values belong to the calculated collinear order, which may well not be the real one, and another order would have others.", "The anisotropy is for 0 K, and includes the dipolar energy. We haven't tested the orbital moments against measurements.", "The remaining notes are on the crystal's structure and ground state.", "In our tests on oxides, the gap in r²SCAN with a U missed measured ones by 0.5 eV on average, and was about as often too wide as too narrow.", "r²SCAN+U can choose the wrong magnetic order, or give one to a crystal that really has none."], "caution": "Some of these results are doubtful; see the notes after them.", "structure": {"cell": {"a": 4.796, "c": 7.639}, "sites": [["Ba", "1a", 0, 0, 0], ["Mn", "1b", 0, 0, 0.5], ["P", "2d", "1/3", "2/3", 0.29], ["O", "2d", "1/3", "2/3", 0.0912], ["O", "6g", 0.0548, 0.3375, 0.3515]], "relaxed_in": "r²SCAN+U (U = 1.7 eV on Mn)", "starting_structure": "a calculated one from the Alexandria database"}, "values": {"anisotropy_constant_MJ_per_m3": 0.02, "anisotropy_energy_meV_per_magnetic_atom": 0.019, "easy_axis": "c", "direction_is_clear_of_the_known_error": false, "spin_magnetisation_T": 0.23, "orbital_moments_μB": {"spins along c": {"Mn": -0.016}, "spins along a": {"Mn": -0.016}}}, "ground_state": {"method": "r²SCAN+U", "program": "dft", "energy_above_hull_meV_per_atom": 0, "magnetic_order": "ferromagnetic", "kind_of_order_is_decided_in_this_method": false}, "notes_on_the_results": {"notes": ["Spin–orbit coupling is added to the collinear state by second variation. In r²SCAN the spin moments within atomic spheres are Mn 2.50 μB. This calculation leaves out the U, so its moments and gap differ from the ground state's. Without spin–orbit coupling, and on a rough k-mesh, the gap is about 2.7 eV.", "The easy axis comes out as c. Spins at right angles to it, along a, cost 0.0195 meV per magnetic atom more, so K = 0.0205 MJ/m³, to within about 0.0001 from the k-points and their smearing. K is less than semilocal functionals usually miss by in an insulator, so which direction is easier isn't settled.", "In meV per magnetic atom, the energy along a less that along c is made of +0.0332 from spin–orbit coupling in second variation and −0.0138 from the dipolar fields between the atoms (without a sample's shape). Half the change in each element's spin–orbit energy is Ba −0.0026, Mn +0.0284, P +0.0014, O +0.0064. That splits what two elements cause together equally between them, and would add up to the first part if second order were exact.", "Orbital moments are means over a site's atoms, projected on orthogonalised (Löwdin) atomic orbitals, in second variation, and positive where parallel to the atom's spin.", "The anisotropy field 2|K|/M would be 0.224 T and the hardness 0.70, but no field, magnetic hardness or energy product is given as a value, since K's sign isn't settled.", "The dipolar part is summed over the spin density of the run without spin–orbit coupling. It leaves out each atom's field on itself, taking an atom to be all the points that lie nearest to it. With touching spheres as the atoms, it would be −0.0160 meV per magnetic atom, in place of −0.0138.", "In its projected form, r²SCAN sees the spin density only along the direction that is being tested, so a tilt of the spins away from that direction has no exchange field.", "The finest k-mesh has 600 points, with a smearing of 0.05 eV. The directions are compared by their free energies at that smearing. The PAW data and the cutoff, of 594 eV, are the defaults of the DFT code.", "The remaining notes are on the crystal's structure and ground state.", "The magnetic order is undecided, since the lowest states are too close to rank with confidence.", "The gap depends on the order: in r²SCAN+U and on the same k-points, another state, with opposed spins and no net moment, has a gap that is 0.06 eV wider."]}, "run_times": {"this_property": ["r²SCAN single point (12 atoms, 75 k-points, spin-polarised): 15 s on 4 vCPUs (Intel Xeon).", "NumPy and SciPy, dipolar sum over the spin density: 10 s on 4 vCPUs (Intel Xeon).", "r²SCAN single point with force-theorem magnetic anisotropy, continued from the converged state (12 atoms, 75 k-points, 600-point k-mesh for the non-self-consistent bands, spin-polarised): 84 s on 4 vCPUs (Intel Xeon).", "Together these used 7.3 vCPU-minutes."]}}